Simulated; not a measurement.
{"formula": "YAu7Zn5", "space_group": "Imm2", "property": "electric field gradients and quadrupole couplings", "method": {"name": "r²SCAN", "program": "dft", "known_error": "These runs use's own PAW data, which differ from the ground state's."}, "notes": ["The gradients are for atoms at rest. Vzz is the tensor's principal value of largest size. A coupling is the size of eQVzz/h, for the isotope's tabulated quadrupole moment Q (Stone, IAEA, INDC(NDS)-0833, 2021). A site's number counts its element's sites in the structure's order.", "Spin–orbit coupling is left out, which can move the gradients at and beside Au. In our tests it moved some heavy elements' by next to nothing, and Bi's in Bi₂Se₃ by over half."], "caution": "Some of these results are doubtful; see the notes after them.", "structure": {"cell": {"a": 5.228, "b": 9.299, "c": 9.084}, "sites": [["Y", "2a", 0, 0, 0], ["Au", "2a", 0, 0, 0.3319], ["Au", "2a", 0, 0, 0.6593], ["Au", "2b", 0, 0.5, 0.2821], ["Au", "4d", 0, 0.3088, 0.5217], ["Au", "4d", 0, 0.3387, 0.0045], ["Zn", "2b", 0, 0.5, 0.7445], ["Zn", "8e", 0.2483, 0.2505, 0.2641]], "relaxed_in": "r²SCAN", "starting_structure": "a calculated one from the Alexandria database"}, "values": {"sites": {"Y": {"Vzz_1e21_V_per_m2": -1.56, "asymmetry": 0.3}, "Au1": {"Vzz_1e21_V_per_m2": 8.61, "asymmetry": 0.4, "Vzz_axis": "along c (along its bonds to Au and Y)", "isotope": "197Au", "quadrupole_coupling_size_MHz": 114, "highest_NQR_line_MHz": 58.4}, "Au2": {"Vzz_1e21_V_per_m2": 9.26, "asymmetry": 0.78, "Vzz_axis": "along c (along its bonds to Au and Y)", "isotope": "197Au", "quadrupole_coupling_size_MHz": 123, "highest_NQR_line_MHz": 67.1}, "Au3": {"Vzz_1e21_V_per_m2": 5.81, "asymmetry": 0.95, "Vzz_axis": "along a", "isotope": "197Au", "quadrupole_coupling_size_MHz": 76.9, "highest_NQR_line_MHz": 43.9}, "Au4": {"Vzz_1e21_V_per_m2": -12.5, "asymmetry": 0.51, "Vzz_axis": "at 30° to its shortest bond (to Zn)", "isotope": "197Au", "quadrupole_coupling_size_MHz": 165, "highest_NQR_line_MHz": 86.1}, "Au5": {"Vzz_1e21_V_per_m2": -6.09, "asymmetry": 0.55, "Vzz_axis": "towards a neighbouring Au", "isotope": "197Au", "quadrupole_coupling_size_MHz": 80.5, "highest_NQR_line_MHz": 42.2}, "Zn1": {"Vzz_1e21_V_per_m2": 1.22, "asymmetry": 0.33, "isotope": "67Zn", "quadrupole_coupling_size_MHz": 3.6, "highest_NQR_line_MHz": 1.06}, "Zn2": {"Vzz_1e21_V_per_m2": 2.18, "asymmetry": 0.75, "isotope": "67Zn", "quadrupole_coupling_size_MHz": 6.43, "highest_NQR_line_MHz": 1.77}}}, "ground_state": {"method": "r²SCAN", "program": "dft", "energy_above_hull_meV_per_atom": 15, "magnetic_order": "none"}, "notes_on_the_results": {"notes": ["At Au1, a coarser mesh of k-points changes the gradient by 7%.", "At Au5, a coarser mesh of k-points changes the gradient by 8%.", "By Löwdin's projections in the DFT code, Au1's d orbitals hold 9.76 electrons, and dxy + dx²−y² − (dxz + dyz)/2 − dz² is +0.01, with z along the axis of Vzz; Au2's d orbitals hold 9.77 electrons, and dxy + dx²−y² − (dxz + dyz)/2 − dz² is +0.02, with z along the axis of Vzz; Au4's d orbitals hold 9.74 electrons, and dxy + dx²−y² − (dxz + dyz)/2 − dz² is +0.02, with z along the axis of Vzz. These counts move charge from anions to cations, so they compare only between sites with like neighbours, and to about 0.03 electron. A positive imbalance makes Vzz more positive, but uneven p orbitals, which aren't counted, often outweigh it.", "The gradient at Au1, Au2, Au3, Au4 and Au5 is less sure than the known error says. Those of linear gold(I) were 11 to 38% too small, and those of square-planar gold(III) up to 1.9 mm/s off, most of all where the measured one is near zero.", "At Y, Zn1 and Zn2, a coarser mesh of k-points may change the gradient by up to a quarter, or by 0.04 × 10²¹ V/m² where it is small.", "Where the asymmetry is near 1, Vzz's sign and axis say little."]}, "run_times": {"this_property": ["r²SCAN single point with electric field gradients (13 atoms, 864 k-points): 2.0 min on 4 vCPUs (Intel Xeon).", "r²SCAN single point with electric field gradients on a coarser k-mesh as a check (13 atoms, 384 k-points): 52 s on 4 vCPUs (Intel Xeon).", "r²SCAN single point (13 atoms, 384 k-points): 31 s on 16 vCPUs (Intel Xeon).", "Together these used 20 vCPU-minutes."]}}